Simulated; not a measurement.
{"formula": "RbLiCrCl6", "space_group": "C2", "property": "magnetic ground state among collinear orders", "method": {"name": "r²SCAN+U+rVV10 (U = 1 eV on Cr)", "program": "dft", "known_error": "On oxides and halides with a U in our tests, it told rightly whether a magnet has a net moment or is an antiferromagnet in 158 of 184, missed measured ordered moments by 0.3 μB on average, and gave an order to 10 of 11 that really have none. Its competing phases and elements may have used any of our builds. Put on one zero, their energies agreed within 0.13 meV per atom in nine of ten, but about one magnetic run in fifty ended in another state."}, "notes": ["The moments are spins alone, and a site's is that within a sphere whose radius is about 0.4 of its atom's shortest bond.", "A label such as Cl3 counts that element's sites, in the structure's order.", "The crystal's structure is within 0.1 Å of space group P312.", "In our tests on five chlorides and bromides, the gap in r²SCAN with a U was up to 1.5 eV too narrow.", "With a U, an order of the d orbitals can distort a crystal far more than it really does."], "caution": "Some of these results are doubtful; see the notes after them.", "values": {"magnetic_order": "ferromagnetic", "kind_of_order_is_decided_in_this_method": false, "net_moment_μB_per_formula_unit": 2.0, "magnetisation_T": 0.096, "site_moments_μB": {"Cr": 2.21, "Cl3": -0.05, "Cl2": -0.09, "Cl1": -0.05}, "list_of_orders": [{"order": "parallel spins", "energy_meV_per_magnetic_atom": 0}, {"order": "spins opposed in none of the Cr–Cr pairs at 6.22 Å, none at 6.25 Å and all at 7.22 Å", "energy_meV_per_magnetic_atom": 0.1}, {"order": "spins opposed in half of the Cr–Cr pairs at 6.22 Å, 1/4 at 6.25 Å and all at 7.22 Å", "energy_meV_per_magnetic_atom": 3.7}, {"order": "spins opposed in all of the Cr–Cr pairs at 6.22 Å, half at 6.25 Å and all at 7.22 Å", "energy_meV_per_magnetic_atom": 7.3}]}, "structure": {"cell": {"a": 6.219, "b": 10.849, "c": 7.224, "beta": 90.3}, "sites": [["Rb", "2a", 0, 0, 0], ["Li", "2b", 0, 0.3335, 0.5], ["Cr", "2b", 0, 0.6682, 0.5], ["Cl", "4c", 0.1292, 0.51, 0.6864], ["Cl", "4c", 0.1671, 0.8072, 0.6874], ["Cl", "4c", 0.1965, 0.1762, 0.6848]], "relaxed_in": "r²SCAN+U+rVV10 (U = 1 eV on Cr)", "starting_structure": "a calculated one from the Alexandria database"}, "ground_state": {"method": "r²SCAN+U+rVV10", "program": "dft", "energy_above_hull_meV_per_atom": 127}, "notes_on_the_results": {"notes": ["By their coarse meshes of k-points, the list's energies can be several meV off.", "The crystal's relaxation began in space group P312 with 9 atoms in the primitive cell, and didn't keep that symmetry.", "The magnetic order is undecided, since the lowest states are too close to rank with confidence. One of them has opposed spins and no net moment, and the values are for another.", "This is the lowest state found from eight collinear starts. The list's distances and energies, per Cr, are from rougher runs with fewer k-points, on the structure relaxed from parallel spins. With the full k-points, and relaxed only where that promised a gain, the best other state lies 0.1 meV per Cr higher. The list leaves out further states, from +7.4 up.", "The electrons with a U may settle in several states, and this is the lowest that a search found in this cell. The orbitals with a U have less symmetry than the starting structure, and the atoms were free to follow. A run that starts from free atoms' orbitals, with high parallel spins, ends instead in a metal. That lies 6 meV per atom above the lowest state that a search of the orbitals finds, with both on a starting guess that a learned potential had relaxed and DFT hadn't."]}}